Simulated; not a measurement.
{"formula": "CuMg2Co3O8", "space_group": "R3m", "property": "infrared spectrum", "method": {"name": "r²SCAN+U (U = 2.3 eV on Co), from the harmonic vibrations at Γ and the Born charges, with those charges from Berry phases, and with the electronic permittivity in HSE06", "program": "dft", "known_error": "In our tests of r²SCAN on 200 measured infrared and Raman lines of 41 crystals, half of the frequencies were within 1.6% and nine in ten within 7%, soft ones worst, but no intensity was compared with a measurement; none of those tests was on a magnet."}, "notes": ["In our tests HSE06's electronic permittivity was 5% below the measured one in MnO, and 7 to 25% below PBEsol+U's in four oxides.", "By symmetry, the optical modes are 10A1 + 13E, seen in both Raman and infrared spectra; and 3A2, seen in neither.", "Only a few kinds of bond are examined in naming a mode's motion, so it may also stretch others.", "The lines are at their harmonic, transverse frequencies. Stability away from Γ wasn't calculated. Intensities are areas, averaged over directions and for a mole of the formula as it's written. A relative one has the largest as 100, and is null where symmetry forbids the line. Brackets give the direction of the field that is absorbed. Only the main shares of the kinetic energy are given.", "The remaining notes are on the crystal's structure and ground state.", "r²SCAN binds monovalent Cu in oxides too weakly against divalent Cu and the metal, by about 0.1 eV for each Cu atom in our test against measurement. So it makes Cu₂O unstable against CuO and Cu, though the real one is stable.", "r²SCAN+U can choose the wrong magnetic order, or give one to a crystal that really has none."], "caution": "The crystal's structure or ground state is in some doubt; see the notes after the results.", "structure": {"cell": {"a": 5.697, "c": 14.33}, "sites": [["Cu", "3a", 0, 0, 0], ["Mg", "3a", 0, 0, 0.2413], ["Mg", "3a", 0, 0, 0.6162], ["Co", "9b", 0.166, 0.834, 0.4524], ["O", "3a", 0, 0, 0.3813], ["O", "3a", 0, 0, 0.8568], ["O", "9b", 0.1536, 0.8464, 0.7123], ["O", "9b", 0.1808, 0.8192, 0.1911]], "relaxed_in": "r²SCAN+U (U = 2.3 eV on Co)", "starting_structure": "a calculated one from the Alexandria database"}, "values": {"infrared_active_lines": 23, "strongest_line_cm-1": 556, "its_intensity_km_per_mol": 2083, "total_intensity_km_per_mol": 6755, "highest_polar_longitudinal_frequency_cm-1": 743, "lines": [{"frequency_cm-1": 171, "symmetry": "A1 (∥ c)", "relative_intensity": 5, "raman_active": true, "kinetic_energy": "Cu 81%"}, {"frequency_cm-1": 196, "symmetry": "E (⊥ c)", "relative_intensity": 0, "raman_active": true, "kinetic_energy": "Cu 70%, Co 15%"}, {"frequency_cm-1": 235, "symmetry": "A2", "relative_intensity": null, "raman_active": false, "kinetic_energy": "Co 79%, O 21%"}, {"frequency_cm-1": 236, "symmetry": "E (⊥ c)", "relative_intensity": 12, "raman_active": true, "kinetic_energy": "Co 45%, Mg 29%, O 22%"}, {"frequency_cm-1": 276, "symmetry": "E (⊥ c)", "relative_intensity": 5, "raman_active": true, "kinetic_energy": "Mg 52%, O 25%, Co 22%"}, {"frequency_cm-1": 283, "symmetry": "A1 (∥ c)", "relative_intensity": 3, "raman_active": true, "kinetic_energy": "Mg 74%, O 20%"}, {"frequency_cm-1": 351, "symmetry": "E (⊥ c)", "relative_intensity": 15, "raman_active": true, "kinetic_energy": "Co 64%, Mg 29%"}, {"frequency_cm-1": 388, "symmetry": "E (⊥ c)", "relative_intensity": 16, "raman_active": true, "kinetic_energy": "O 85%"}, {"frequency_cm-1": 395, "symmetry": "A1 (∥ c)", "relative_intensity": 20, "raman_active": true, "kinetic_energy": "Mg 40%, Co 38%, O 20%"}, {"frequency_cm-1": 422, "symmetry": "E (⊥ c)", "relative_intensity": 7, "raman_active": true, "kinetic_energy": "O 45%, Co 29%, Mg 23%"}, {"frequency_cm-1": 449, "symmetry": "A2", "relative_intensity": null, "raman_active": false, "kinetic_energy": "O 96%", "motion": "stretches Co–O"}, {"frequency_cm-1": 450, "symmetry": "E (⊥ c)", "relative_intensity": 0, "raman_active": true, "kinetic_energy": "O 70%, Co 16%", "motion": "stretches Co–O"}, {"frequency_cm-1": 478, "symmetry": "A1 (∥ c)", "relative_intensity": 7, "raman_active": true, "kinetic_energy": "Co 65%, Mg 33%"}, {"frequency_cm-1": 500, "symmetry": "E (⊥ c)", "relative_intensity": 6, "raman_active": true, "kinetic_energy": "O 85%", "motion": "stretches Co–O"}, {"frequency_cm-1": 502, "symmetry": "A1 (∥ c)", "relative_intensity": 0, "raman_active": true, "kinetic_energy": "O 82%"}, {"frequency_cm-1": 502, "symmetry": "E (⊥ c)", "relative_intensity": 20, "raman_active": true, "kinetic_energy": "O 75%, Co 17%", "motion": "stretches Co–O"}, {"frequency_cm-1": 513, "symmetry": "A2", "relative_intensity": null, "raman_active": false, "kinetic_energy": "O 83%, Co 17%", "motion": "stretches Co–O"}, {"frequency_cm-1": 530, "symmetry": "E (⊥ c)", "relative_intensity": 11, "raman_active": true, "kinetic_energy": "O 87%"}, {"frequency_cm-1": 541, "symmetry": "A1 (∥ c)", "relative_intensity": 18, "raman_active": true, "kinetic_energy": "O 75%"}, {"frequency_cm-1": 556, "symmetry": "E (⊥ c)", "relative_intensity": 100, "raman_active": true, "kinetic_energy": "O 82%", "motion": "stretches Co–O"}, {"frequency_cm-1": 577, "symmetry": "E (⊥ c)", "relative_intensity": 5, "raman_active": true, "kinetic_energy": "O 91%", "motion": "stretches Co–O and Cu–O"}, {"frequency_cm-1": 585, "symmetry": "A1 (∥ c)", "relative_intensity": 24, "raman_active": true, "kinetic_energy": "O 88%"}, {"frequency_cm-1": 622, "symmetry": "A1 (∥ c)", "relative_intensity": 24, "raman_active": true, "kinetic_energy": "O 89%", "motion": "stretches Co–O"}, {"frequency_cm-1": 648, "symmetry": "A1 (∥ c)", "relative_intensity": 0, "raman_active": true, "kinetic_energy": "O 92%", "motion": "stretches Cu–O and Co–O"}, {"frequency_cm-1": 677, "symmetry": "E (⊥ c)", "relative_intensity": 17, "raman_active": true, "kinetic_energy": "O 81%", "motion": "stretches Co–O"}, {"frequency_cm-1": 718, "symmetry": "A1 (∥ c)", "relative_intensity": 9, "raman_active": true, "kinetic_energy": "O 94%"}]}, "ground_state": {"method": "r²SCAN+U", "program": "dft", "energy_above_hull_meV_per_atom": 58, "magnetic_order": "ferromagnetic"}, "notes_on_the_results": {"notes": ["For one entry of the Born tensor of the site Cu, r²SCAN+U gives 0.91 e and HSE06 gives −2.54 e. So large a difference is rare in our runs, and either calculation's Born charges may be far off, as may any figure that rests on them.", "The Born charges, as means over directions and each element's atoms, are 1.52 for Cu, 2.44 for Mg, 1.63 for Co and −1.41 for O. A line's dipole needn't follow from the mean Born charges, since their principal values run from 0.91 to 2.73 for Cu, from 2.09 to 3.23 for Mg, from −0.27 to 3.94 for Co and from −2.64 to 0.22 for O.", "The remaining notes are on the crystal's structure and ground state.", "One compound that might be among its lowest competing phases, Cu₅Co₁₉O₃₂ (structure by analogy, space group R3m, with 56 atoms in its primitive cell), went uncalculated, so the energy above the hull may be too low.", "The crystal has moments on Cu, which has no U, and in our tests on such compounds the gap in r²SCAN+U was typically a third of HSE06's."]}, "run_times": {"this_property": ["r²SCAN+U finite-difference Γ-point phonons with their ground state (14 atoms, 7×7×7 k-mesh, spin-polarised): 24 min on 16 vCPUs (Intel Xeon).", "r²SCAN+U single point with Berry-phase polarisation (14 atoms, 7×7×7 k-mesh, spin-polarised): 48 s on 4 vCPUs (Intel Xeon).", "r²SCAN+U single point with Berry-phase polarisation, 22 runs (14 atoms, 7×7×7 k-mesh, spin-polarised): 21 s to 1.9 min each on 16 vCPUs, summing to 20 min.", "HSE06 single point (14 atoms, 4×4×4 k-mesh, spin-polarised): 3.5 min on 16 vCPUs (Intel Xeon).", "HSE06 DFPT permittivity and Born charges with their ground state (14 atoms, 4×4×4 k-mesh, further k-points of its own for the field's response, spin-polarised): 5.4 min on 32 vCPUs (Intel Xeon).", "Together these used 16 vCPU-hours."]}}